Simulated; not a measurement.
{"step": "MoOBr3* → MoOBr2* + Br*", "face": "β-Mo₂N(001)", "about": "Part of a network of reactions for the thermal atomic layer deposition of Mo2N on itself. The slab was cut from the crystal at rev-vdW-DF2's lattice (a = 4.244, c = 7.987 Å), and is 10.3 Å thick, with its lowest 67% of atoms held and Mo and N outermost. In rev-vdW-DF2 it had the lowest surface energy of 12 endings with the film's own formula, of 8 low-index faces that aren't polar, each in its smallest cell. In rev-vdW-DF2's tests of this slab with Cl, CO and an adatom, a finer k-mesh than the energies' moved an energy of adsorption by up to 0.03 eV (1.3%), a wider cell (where the site was the same) by 0.01 eV (0.4%), and more held layers by 0.01 eV (0.6%), where the percentages are of those energies' mean size. In rev-vdW-DF2 3.5% of the bulk crystal's phonon modes are imaginary, down to 125i cm⁻¹, so it may distort, though this slab didn't. By that functional's static energies this ending would take up more N wherever the film is stable, so a lone fragment here binds to a face that would probably be partly covered. Vibrations are taken on a rigid slab, so by the reduced mass the stretch of a bond to one of its N, other than H's, can be a quarter or more too low. The film is taken to be this form of the crystal, though it may grow in another, or be amorphous.", "method": "Plane-wave PAW DFT in our DFT code. rev-vdW-DF2 made the structures and vibrations, from starts that learned potentials proposed, and r²SCAN+rVV10, optB88-vdW and RPBE are single points on those structures. optB88-vdW is close kin to rev-vdW-DF2, so their agreement shows little, and RPBE has no dispersion, so it binds large fragments too weakly. A star marks what is adsorbed. Each fragment is alone in its cell on a clean face, where a film that grows is crowded and rough. Energies are electronic, with no zero-point energy unless they say so. The slab is Mo72N36, with its lowest 72 atoms held, in a cell of 1.08 nm² by 25 Å, with a dipole correction. Its k-mesh is 2×2 shifted for structures and 3×3 shifted for energies, which are extrapolated from a Gaussian smearing of 0.2 eV. Each energy had a search for lower electronic states. rev-vdW-DF2's also tested for a magnet, and the other methods have spin only where it found one. Wavenumbers are with the slab held still, so by the reduced mass the stretch of a bond to one of its atoms is too low, by up to about half where that atom is much the lighter. Reactants and products are each at their lowest found, and apart, from runs that aren't among those timed here. Atoms count as bonded within 1.22 times the sum of their covalent radii plus 0.1 Å, and hollows of different stacking aren't told apart.", "search": "The learned potential PET-MAD began 18 scans and 40 guesses with the bonds half made, and refined the lowest, which it also tried at 24 other places. Another learned potential climbed from 32 copies of the lowest tops. DFT tried 4 of the lowest paths, and a lower one may exist. Moves between sites and conformers are taken to be faster than the step. One calculator jumped between all these structures, which is the likely cause of any warning on its trajectory's energy.", "known_errors": ["Against 15 barriers of small molecules on Ru, Rh, Ir and NiAl, derived from measurements (three are those of functionals that match molecular beams, one of them RPBE), the mean absolute error was 0.41 eV (46% of the mean size) in rev-vdW-DF2, 0.50 (55%) in r²SCAN+rVV10, 0.35 (39%) in optB88-vdW and 0.16 (18%) in RPBE. On average rev-vdW-DF2 put the 7 from the gas 0.56 eV (77%) too low, the 5 splittings on the surface 0.29 eV (31%) too low and the 3 recombinations 0.28 eV (22%) too high. In rev-vdW-DF2, 29 differences between them of over 0.2 eV (0.87 on average) were 58% off, and 86% had the right sign. So rev-vdW-DF2 missed our pass mark (0.2 eV and 25%, with differences under 50% off and 85% right in sign). RPBE met it. Trends between faces are barely tested. No measured case had a halogen, a precursor or a large ligand, or was on Mo or a silicide.", "In all 26 whole reactions that were checked against tabulated enthalpies (of metal halides, carbonyls and RuO₄), all four methods put the way from the gaseous precursor to the film too far uphill, by a mean 1.6 to 1.9 eV a molecule (47% to 57% of the mean size). Their spread doesn't show this error, and how it's shared among the steps is unknown.", "A random 162 steps were searched again on PET-MAD alone, about three times as hard and from another seed. In rev-vdW-DF2 its top was over 0.1 eV lower (about 14% of a typical barrier) in 24, and that much higher in 11. Only 10 of the lower ones were converged saddles that lead to the products, and those were at most 0.5 eV lower.", "As a test of the program alone, VASP made r²SCAN+rVV10 single points on the same structures for 1099 steps of smaller fragments without spin. Its barriers differed from our DFT code's by a mean 0.004 eV (0.6% of their mean size), and by at most 0.03."], "outcome": "The top is a saddle that was converged on DFT's forces, with a negative curvature along its mode. DFT relaxations from its two sides gave the structures before and after it. Those could stop at 0.05 eV/Å, so either may be a shelf and no true minimum.", "top_above_the_reactants_eV": {"rev-vdW-DF2": 0.22, "r²SCAN+rVV10": 0.2, "optB88-vdW": 0.21, "RPBE": 0.23, "range": "0.03 eV, 14% of their mean size (0.02 eV without RPBE)"}, "reaction_energy_eV": {"rev-vdW-DF2": 0.12, "r²SCAN+rVV10": 0.16, "optB88-vdW": 0.13, "RPBE": 0.13, "range": "0.04 eV, 30% of their mean size (0.04 eV without RPBE)", "signs": "agree"}, "rates": {"about": "By transition-state theory, at kT/h over the highest in free energy of the top and the two sides, with no tunnelling, diffusion or count of equivalent paths. Where two fragments meet, a constant is per site, and is to be multiplied by both coverages. The adsorbate's atoms vibrate harmonically on a rigid slab, with imaginary modes and those under 50 cm⁻¹ raised to that, which understates the entropy of what is loosely bound.", "°C": [200, 300, 400], "forward": {"rev-vdW-DF2_zero_point_change_to_the_top_eV": -0.01, "rev-vdW-DF2_prefactor_over_the_top_at_300_°C_per_s": "4.7e+12", "log10_rate_constant_per_s": {"rev-vdW-DF2": [10.4, 10.8, 11.1], "r²SCAN+rVV10": [10.6, 11.0, 11.3], "optB88-vdW": [10.5, 10.9, 11.2], "RPBE": [10.3, 10.8, 11.1], "range": [0.3, 0.2, 0.2], "range_without_RPBE": [0.2, 0.2, 0.2]}}, "backward": {"rev-vdW-DF2_zero_point_change_to_the_top_eV": 0.0, "rev-vdW-DF2_prefactor_over_the_top_at_300_°C_per_s": "7.4e+11", "log10_rate_constant_per_s": {"rev-vdW-DF2": [10.8, 11.0, 11.1], "r²SCAN+rVV10": [11.4, 11.5, 11.6], "optB88-vdW": [11.1, 11.2, 11.3], "RPBE": [10.9, 11.0, 11.2], "range": [0.6, 0.5, 0.5], "range_without_RPBE": [0.6, 0.5, 0.5]}}}, "in_rev-vdW-DF2": {"apart": {"MoOBr3*": "Mo to 4 Mo; Br to 1 Mo (×3); O to 1 Mo", "MoOBr2*": "Mo to 4 Mo; Br to 1 Mo (×2); O to 1 Mo", "Br*": "Br to 4 Mo"}, "along_the_path": {"before": {"eV_against_the_top_on_the_structures_mesh": -0.24, "parting_Mo1–Br3_Å": 2.66, "bonded": "Mo to 4 Mo; Br to 1 Mo (×3); O to 1 Mo"}, "top": {"eV_against_the_top_on_the_structures_mesh": 0.0, "parting_Mo1–Br3_Å": 3.38, "bonded": "Mo to 4 Mo; Br to 1 Mo (×3); O to 1 Mo"}, "after": {"eV_against_the_top_on_the_structures_mesh": -0.09, "parting_Mo1–Br3_Å": 4.15, "bonded": "Mo to 4 Mo; Br to 1 Mo (×2); Br to 3 Mo; O to 1 Mo"}}, "at_the_top": {"bonds_to_the_slab_Å": {"Mo1–Mo(s)": [2.75, 2.83, 2.85, 3.05], "Br2–Mo(s)": [2.66], "Br3–Mo(s)": [2.61], "Br4–Mo(s)": [2.66], "O5–Mo(s)": [2.04]}, "own_bonds_Å": {"Mo1–Br2": 2.55, "Mo1–Br4": 2.55, "Mo1–O5": 1.78}, "bader_charge_e": -1.31, "bader_charges_e": {"Mo1": 1.07, "Br2": -0.48, "Br3": -0.54, "Br4": -0.48, "O5": -0.89}, "work_function_eV": {"clean": 4.15, "with_it": 4.47}, "d_band_centre_of_the_bonded_atoms_when_clean_eV": -0.3, "largest_move_of_a_slab_atom_Å": 0.19, "wavenumbers_cm-1": "54i 38 66 68 70 90 120 125 149 153 178 235 271 405 736", "structure_Å": "Mo1 0.00 0.00 1.73; Br2 -1.45 1.99 2.40; Br3 2.34 2.42 2.03; Br4 1.99 -1.43 2.42; O5 -1.26 -1.27 1.79; Mo(s) 1.61 1.58 -0.33; Mo(s) -1.35 -1.37 -0.24; Mo(s) -1.37 1.54 -0.22; Mo(s) 1.57 -1.38 -0.21"}}, "run_times": ["a search for a fragment's poses with the learned potential PET-MAD (113 atoms): 702 s on 16 vCPUs (AMD EPYC).", "a search for a step's saddles with the learned potential PET-MAD (113 atoms): 530 s on 16 vCPUs (AMD EPYC).", "rev-vdW-DF2 search for a saddle and its ends in our DFT code, with the learned potential PET-MAD choosing the steps, 2 runs (113 atoms): 1,517 to 2,064 s each on 16 vCPUs (AMD EPYC, Intel Xeon).", "rev-vdW-DF2 relaxation of a slab in our DFT code (108 atoms): 56 s on 16 vCPUs (AMD EPYC).", "rev-vdW-DF2 single point on a slab in our DFT code, with a search for lower electronic states, 3 runs (108 to 113 atoms): 35 to 1,212 s each on 16 vCPUs (AMD EPYC, Intel Xeon).", "r²SCAN+rVV10 single point on a slab in our DFT code, with a search for lower electronic states, 2 runs (108 to 113 atoms): 272 to 332 s each on 16 vCPUs (AMD EPYC, Intel Xeon).", "optB88-vdW single point on a slab in our DFT code, with a search for lower electronic states, 2 runs (108 to 113 atoms): 141 to 247 s each on 16 vCPUs (AMD EPYC, Intel Xeon).", "RPBE single point on a slab in our DFT code, with a search for lower electronic states, 2 runs (108 to 113 atoms): 58 to 180 s each on 16 vCPUs (AMD EPYC, Intel Xeon).", "searches for saddles and their ends with a learned potential, and not DFT (113 atoms): 18 s on one shared H100.", "rev-vdW-DF2 force constants of an adsorbate by finite differences in our DFT code (113 atoms): 1,210 s on 16 vCPUs (Intel Xeon)."]}